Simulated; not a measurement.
{"material": "amorphous SiO₂/largely crystalline HfO₂ with an oxide layer of 75% Ti and 25% Eu", "family": "dipole layers between amorphous silica and largely crystalline hafnia", "design": {"dopant": "Eu", "codopant": "Ti", "share": 75}, "added_cations_1e14_per_cm2": {"Eu": 1.81, "Ti": 5.44}, "method": "Learned potentials made this structure. NEP89 quenched the two films, and PET-MAD relaxed them, and then, with every mass set to 25 u, melted the middle of the stack at 5000 K, held it at 3200 K for 4.5 ps, cooled it to 1400 K in 9 ps and then to 100 K, and relaxed it. r²SCAN in VASP at 420 eV (PAW, Γ point, dipole correction) then relaxed it for up to 12 steps, towards 0.12 eV/Å. Atoms tagged 0 stayed where the potentials put them, and those tagged 2 moved as one body. A threshold shift is the vacuum step of a blank, which is the same stack with a layer of HfO₂, less this stack's. The learned potential is poor for open 4f shells, so it melted Y in place of Eu, and only the DFT relaxation tells the two apart. There Eu is trivalent, with its 4f electrons held in the core, so their levels are left out of the gap. Our DFT code has no PAW file of Eu, Gd or Yb with 4f in the core, so VASP calculated these cells. The undoped ones are our DFT code's.", "check_against_measurements": "This method missed its check: for six elements, differences between mean shifts were 0.32 V off, where 0.25 was allowed and predicting no change gives 0.44. That supports a large change's direction, and not its size. The other quantities are unchecked. No measured shift was compared for Eu. Measured with Ti alone, in other stacks: about +0.25 V for 1 nm of its oxide (Maeng et al., Applied Physics Letters 96, 082905, 2010).", "limits": "There is no silicon channel, gate metal or fixed charge, and the layer was put at the interface by hand. The potentials have no explicit long-range electrostatics. PET-MAD's energies favour large dipoles more than r²SCAN's do, so it probably exaggerates differences between layers. The slab's free faces can set its gap. The melt's height is fixed by an assumed volume for each oxide, which the added thickness mostly repeats.", "note": "This is one small glass. Its step scatters from glass to glass by 0.6 to 1.2 V, depending on the layer, so only the mean of many is a prediction. A state's shares are of its weight inside VASP's PAW spheres, and another division would give other shares.", "zero_of_the_shifts": "The blank only adds HfO₂ to HfO₂, which should shift nothing, yet its vacuum step lies 0.26 ± 0.05 V from that of the stack with no layer, for an unknown cause. So the zero of these shifts is unsure by about that much, and those from the blank were mostly more negative than the measured ones. This layer's mean shift is negative from the blank and positive from the stack with no layer, so the calculation doesn't show which way it moves a threshold.", "threshold_shift_of_all_cells_V": {"mean": -0.197, "standard_error": 0.057, "cells": 125, "mean_from_the_stack_with_no_layer": 0.061}, "r2SCAN": {"vacuum_step_hafnia_less_silica_eV": -1.477, "slab_gap_eV": 2.935, "highest_filled_state_shares": {"Si": 0.0, "O": 0.9, "Hf": 0.04, "Eu": 0.04, "Ti": 0.02}, "lowest_empty_state_shares": {"Si": 0.0, "O": 0.11, "Hf": 0.01, "Eu": 0.0, "Ti": 0.88}, "threshold_shift_V": -0.925, "largest_force_left_eV_per_angstrom": 0.084, "dopants": {"Eu": {"effective_coordination_number": 5.4, "oxygen_bond_angstrom": 2.278, "share_of_its_oxygens_on_Si": 0.27, "share_of_its_oxygens_on_Hf": 0.82}, "Ti": {"effective_coordination_number": 4.12, "oxygen_bond_angstrom": 1.868, "share_of_its_oxygens_on_Si": 0.6, "share_of_its_oxygens_on_Hf": 0.25}}, "Si_O_Si_bridges": 40, "oxygens_on_one_Si": 16, "O_O_bonds": 0}, "structure_from_the_learned_potentials": {"cell_angstrom": [10.5, 10.5, 29.0], "elements": "Si O O O O O Si Si Si O O Si O O O O Si O Si O O Si Si O O O Si O O Si O O Si Si O Si O Si O O Si Si Si O O O O O Si O O O O O O O O O Si O O O Si O Si O Si O O O Si O Hf Hf Hf O O O O O O O O O O O O Hf Hf Hf O O Hf Hf Hf O Hf Hf O Hf Hf O O O O O Hf O O O Hf Hf O Hf O O O Hf O Hf O O O O O O O O Hf O O O O O O Hf Hf Hf O Hf O O O O Eu O Ti O O Ti O Ti O O O O O Ti O Eu O Ti O O O Ti O", "tags": "11100010111010010101100000010100011110001100100101010010101101101001010122221122211221111112112221212121112211112111221221111222221221212221112211111111111111111111111", "positions_angstrom": [[8.38, 5.6, 11.35], [8.952, 5.348, 9.866], [3.991, 2.117, 13.797], [1.648, 9.165, 5.618], [3.771, 7.743, 5.24], [7.476, 1.032, 5.881], [4.601, 1.312, 15.093], [8.667, 5.42, 8.294], [5.527, 4.985, 11.966], [4.665, 0.259, 9.95], [4.187, 5.174, 11.026], [5.131, 8.196, 6.027], [8.353, 1.76, 12.103], [7.151, 5.95, 8.174], [3.136, 3.356, 7.183], [5.191, 5.295, 13.532], [9.757, 3.975, 6.271], [6.235, 3.498, 11.908], [4.71, 3.02, 7.155], [2.529, 3.51, 11.985], [2.094, 4.257, 9.425], [0.182, 9.459, 6.234], [2.316, 7.725, 5.936], [6.136, 0.165, 7.903], [9.752, 8.157, 5.896], [8.655, 4.036, 7.46], [6.038, 0.501, 6.343], [6.792, 5.962, 11.453], [9.465, 2.635, 5.466], [2.594, 4.709, 10.933], [4.958, 1.707, 6.217], [1.26, 6.576, 5.517], [10.224, 6.617, 6.081], [3.906, 9.466, 10.623], [3.424, 0.782, 16.014], [2.486, 2.654, 13.374], [7.536, 2.228, 17.986], [5.891, 5.716, 7.185], [1.317, 1.88, 8.485], [0.708, 3.971, 6.989], [5.744, 1.174, 9.146], [0.582, 6.8, 12.305], [0.189, 0.71, 8.643], [9.818, 6.382, 7.653], [0.329, 0.598, 16.206], [0.458, 9.828, 7.81], [9.933, 0.17, 5.518], [5.452, 10.465, 14.451], [9.016, 1.282, 6.234], [1.532, 5.922, 11.34], [6.062, 6.858, 6.011], [9.982, 0.68, 10.146], [9.345, 1.273, 7.855], [4.539, 5.926, 8.077], [3.693, 8.038, 9.813], [2.402, 7.455, 7.546], [5.527, 7.916, 15.044], [9.585, 5.311, 5.343], [7.679, 3.139, 12.631], [9.371, 6.774, 11.99], [4.741, 8.423, 7.598], [2.446, 10.03, 11.054], [8.438, 0.778, 10.81], [5.104, 2.772, 8.699], [10.034, 10.004, 15.336], [5.697, 9.625, 5.52], [1.774, 3.389, 8.054], [8.743, 4.289, 12.182], [5.662, 4.224, 6.585], [1.873, 3.501, 14.569], [3.788, 7.325, 8.353], [1.496, 1.429, 12.95], [4.373, 4.497, 23.32], [7.873, 9.75, 23.339], [6.122, 1.833, 22.224], [7.873, 0.718, 21.946], [5.902, 9.784, 19.728], [0.343, 10.287, 18.738], [6.124, 8.455, 23.708], [4.374, 3.244, 21.736], [7.876, 8.499, 21.753], [9.625, 7.632, 19.966], [4.281, 4.673, 18.059], [6.12, 5.644, 23.753], [6.119, 0.398, 23.76], [2.501, 2.094, 20.076], [9.557, 2.152, 19.902], [2.71, 5.956, 18.338], [4.393, 8.468, 19.66], [6.085, 5.89, 18.186], [6.15, 7.258, 20.087], [4.373, 0.717, 21.938], [9.614, 6.125, 18.279], [0.892, 3.478, 19.655], [4.372, 9.751, 23.335], [0.872, 0.718, 21.939], [0.872, 4.498, 23.326], [7.886, 3.49, 19.627], [4.375, 8.497, 21.752], [6.147, 0.81, 18.413], [7.871, 4.497, 23.324], [2.677, 6.209, 16.143], [2.623, 0.401, 23.756], [6.072, 9.816, 16.993], [8.169, 10.338, 18.732], [5.762, 2.101, 15.949], [2.624, 7.087, 22.233], [9.619, 3.205, 23.699], [0.792, 2.357, 17.946], [0.958, 4.837, 18.058], [4.303, 3.331, 19.624], [1.018, 8.669, 19.562], [9.626, 8.457, 23.709], [7.733, 8.616, 19.604], [7.925, 4.74, 17.832], [5.966, 5.314, 16.161], [7.873, 5.972, 21.94], [9.622, 1.836, 22.228], [7.544, 3.287, 14.207], [9.624, 7.088, 22.234], [2.624, 5.646, 23.753], [6.206, 2.066, 20.15], [4.458, 7.232, 18.08], [7.881, 8.556, 13.927], [10.074, 10.131, 13.673], [2.624, 3.206, 23.691], [0.868, 3.245, 21.742], [9.624, 0.4, 23.76], [2.623, 1.834, 22.222], [7.872, 3.245, 21.739], [2.647, 7.26, 20.089], [9.622, 5.646, 23.754], [0.874, 5.97, 21.94], [2.858, 9.616, 19.135], [0.873, 8.496, 21.752], [9.515, 1.136, 17.817], [0.873, 9.752, 23.335], [6.123, 7.088, 22.232], [6.122, 3.203, 23.693], [7.248, 3.448, 16.134], [9.586, 4.766, 19.794], [0.559, 8.417, 12.147], [4.374, 5.97, 21.935], [2.623, 8.458, 23.706], [2.371, 0.815, 17.861], [6.131, 4.567, 19.722], [4.292, 8.826, 13.695], [0.226, 8.553, 15.608], [2.626, 4.601, 19.91], [6.73, 9.436, 15.417], [9.144, 2.71, 16.297], [4.621, 6.248, 14.987], [4.738, 9.038, 11.963], [0.927, 7.353, 18.041], [7.178, 1.3, 9.913], [4.39, 1.758, 18.356], [8.494, 10.179, 15.904], [0.953, 6.898, 15.607], [10.108, 5.83, 16.219], [0.514, 3.678, 16.134], [3.527, 7.205, 13.818], [9.041, 8.815, 12.687], [0.78, 6.406, 13.847], [2.677, 9.677, 13.802], [8.24, 9.758, 11.371], [1.48, 10.172, 12.614], [7.825, 7.274, 18.087]]}, "structure_after_r2SCAN": {"cell_angstrom": [10.5, 10.5, 29.0], "elements": "Si O O O O O Si Si Si O O Si O O O O Si O Si O O Si Si O O O Si O O Si O O Si Si O Si O Si O O Si Si Si O O O O O Si O O O O O O O O O Si O O O Si O Si O Si O O O Si O Hf Hf Hf O O O O O O O O O O O O Hf Hf Hf O O Hf Hf Hf O Hf Hf O Hf Hf O O O O O Hf O O O Hf Hf O Hf O O O Hf O Hf O O O O O O O O Hf O O O O O O Hf Hf Hf O Hf O O O O Eu O Ti O O Ti O Ti O O O O O Ti O Eu O Ti O O O Ti O", "tags": "11100010111010010101100000010100011110001100100101010010101101101001010122221122211221111112112221212121112211112111221221111222221221212221112211111111111111111111111", "positions_angstrom": [[8.392, 5.485, 11.332], [8.966, 5.25, 9.851], [4.057, 1.861, 13.68], [1.648, 9.165, 5.618], [3.771, 7.743, 5.24], [7.476, 1.032, 5.881], [4.619, 1.009, 14.962], [8.667, 5.42, 8.294], [5.541, 4.878, 11.838], [4.65, 0.25, 9.948], [4.208, 5.111, 10.918], [5.131, 8.196, 6.027], [8.327, 1.629, 12.094], [7.151, 5.95, 8.174], [3.136, 3.356, 7.183], [5.175, 5.12, 13.404], [9.757, 3.975, 6.271], [6.23, 3.388, 11.72], [4.71, 3.02, 7.155], [2.632, 3.418, 11.974], [2.088, 4.218, 9.426], [0.182, 9.459, 6.234], [2.316, 7.725, 5.936], [6.136, 0.165, 7.903], [9.752, 8.157, 5.896], [8.655, 4.036, 7.46], [6.038, 0.501, 6.343], [6.81, 5.872, 11.404], [9.465, 2.635, 5.466], [2.628, 4.625, 10.922], [4.958, 1.707, 6.217], [1.26, 6.576, 5.517], [10.224, 6.617, 6.081], [3.882, 9.447, 10.593], [3.458, 0.39, 15.842], [2.577, 2.503, 13.328], [7.411, 1.987, 17.842], [5.891, 5.716, 7.185], [1.317, 1.88, 8.485], [0.708, 3.971, 6.989], [5.737, 1.166, 9.15], [0.594, 6.647, 12.321], [0.189, 0.71, 8.643], [9.818, 6.382, 7.653], [0.305, 0.501, 16.003], [0.458, 9.828, 7.81], [9.933, 0.17, 5.518], [5.515, 10.217, 14.3], [9.016, 1.282, 6.234], [1.566, 5.815, 11.347], [6.062, 6.858, 6.011], [9.982, 0.641, 10.14], [9.345, 1.273, 7.855], [4.539, 5.926, 8.077], [3.68, 8.014, 9.804], [2.402, 7.455, 7.546], [5.509, 7.664, 14.907], [9.585, 5.311, 5.343], [7.614, 3.01, 12.547], [9.393, 6.65, 11.948], [4.741, 8.423, 7.598], [2.394, 9.988, 10.96], [8.428, 0.682, 10.777], [5.104, 2.772, 8.699], [10.015, 9.88, 15.172], [5.697, 9.625, 5.52], [1.774, 3.389, 8.054], [8.712, 4.167, 12.179], [5.662, 4.224, 6.585], [2.065, 3.308, 14.598], [3.788, 7.325, 8.353], [1.5, 1.351, 12.904], [4.162, 4.235, 23.118], [7.662, 9.488, 23.137], [5.912, 1.571, 22.022], [7.662, 0.456, 21.744], [5.678, 9.522, 19.472], [0.128, 10.0, 18.495], [5.914, 8.193, 23.506], [4.163, 2.982, 21.534], [7.666, 8.237, 21.551], [9.421, 7.376, 19.766], [4.098, 4.435, 17.91], [5.91, 5.382, 23.551], [5.909, 0.136, 23.558], [2.309, 1.839, 19.896], [9.368, 1.887, 19.743], [2.525, 5.698, 18.183], [4.179, 8.218, 19.477], [5.889, 5.647, 18.065], [5.937, 7.003, 19.904], [4.162, 0.455, 21.736], [9.402, 5.871, 18.132], [0.697, 3.237, 19.485], [4.162, 9.489, 23.133], [0.662, 0.456, 21.737], [0.662, 4.236, 23.124], [7.708, 3.229, 19.47], [4.164, 8.234, 21.55], [5.984, 0.589, 18.207], [7.66, 4.235, 23.122], [2.477, 5.992, 16.057], [2.412, 0.139, 23.554], [6.043, 9.545, 16.836], [7.984, 10.116, 18.612], [5.728, 1.781, 15.896], [2.414, 6.825, 22.031], [9.408, 2.943, 23.497], [0.581, 2.144, 17.796], [0.745, 4.626, 17.925], [4.109, 3.072, 19.444], [0.809, 8.413, 19.362], [9.415, 8.195, 23.507], [7.513, 8.38, 19.412], [7.748, 4.502, 17.699], [5.804, 5.067, 16.047], [7.663, 5.71, 21.738], [9.411, 1.574, 22.026], [7.334, 3.146, 14.101], [9.414, 6.826, 22.032], [2.414, 5.384, 23.552], [6.017, 1.792, 19.958], [4.269, 6.983, 17.912], [7.926, 8.352, 13.839], [10.014, 10.06, 13.52], [2.413, 2.943, 23.489], [0.657, 2.983, 21.54], [9.413, 0.138, 23.558], [2.412, 1.572, 22.02], [7.662, 2.983, 21.537], [2.429, 6.996, 19.895], [9.412, 5.383, 23.552], [0.664, 5.708, 21.738], [2.634, 9.335, 18.947], [0.662, 8.234, 21.55], [9.345, 0.884, 17.65], [0.662, 9.49, 23.133], [5.913, 6.826, 22.03], [5.911, 2.941, 23.491], [7.127, 3.22, 16.035], [9.389, 4.504, 19.642], [0.579, 8.266, 12.18], [4.163, 5.708, 21.733], [2.412, 8.196, 23.504], [2.2, 0.561, 17.62], [5.949, 4.295, 19.554], [4.244, 8.638, 13.625], [0.22, 8.436, 15.401], [2.435, 4.332, 19.73], [6.752, 9.16, 15.284], [8.979, 2.459, 16.106], [4.566, 6.024, 14.858], [4.708, 8.961, 11.912], [0.724, 7.129, 17.827], [7.181, 1.254, 9.897], [4.225, 1.536, 18.17], [8.502, 9.993, 15.833], [0.787, 6.718, 15.601], [9.869, 5.646, 16.094], [0.383, 3.476, 15.92], [3.443, 7.021, 13.725], [9.056, 8.666, 12.564], [0.698, 6.139, 13.83], [2.652, 9.54, 13.687], [8.236, 9.634, 11.26], [1.442, 10.089, 12.534], [7.614, 7.032, 17.918]]}, "run_times": ["melt and quench of 2 cells with the learned potential PET-MAD, 64 runs (167 atoms): 2,162 to 5,588 s each on 4 vCPUs (AMD EPYC, Intel Xeon).", "r²SCAN relaxation in VASP, 128 runs (167 atoms): 905 to 18,581 s each on 16 vCPUs (AMD EPYC, Intel Xeon).", "HSE06 single point in VASP, 4 runs (167 atoms): 1,545 to 2,309 s each on 16 vCPUs (AMD EPYC)."]}